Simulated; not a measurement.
{"formula": "Ag7NiF12", "space_group": "R-3", "property": "core-level binding energy in X-ray photoemission", "of": {"line": "Ni 2p3/2"}, "method": {"name": "r²SCAN+U (U = 2.4 eV on Ni) without the valence electrons' spin–orbit coupling, with a core electron lifted to the Fermi level on one atom in a supercell of 40 atoms, and the valence electrons relaxed (ΔSCF)", "program": "dft", "known_error": "We have set no line with a U against a measurement. Without one, r²SCAN's own energies in crystals with a gap were usually too high, by up to 1.3 eV for a 1s line and 3.8 for others."}, "notes": ["The spins were started in the crystal's ferromagnetic order. The calculated moment on Ni, if it is real, would split the line into a multiplet. The hole's spin is lined up with it in the cheaper way, and only that one energy is given. Whether the hole leaves its atom in the same spin state isn't checked.", "The energies are the calculation's own, with no measured line to set their scale. In the supercell, the DFT code's search for a lower state of the electrons was off. Satellites, vibrations and surfaces are left out.", "The remaining notes are on the crystal's structure and ground state.", "r²SCAN+U can choose the wrong magnetic order, or give one to a crystal that really has none."], "caution": "Some of these results are doubtful; see the notes after them.", "structure": {"cell": {"a": 15.493, "c": 5.869}, "sites": [["Ag", "3a", 0, 0, 0], ["Ag", "18f", 0.076, 0.2454, 0.5053], ["Ni", "3b", 0, 0, 0.5], ["F", "18f", 0.0467, 0.6031, 0.0202], ["F", "18f", 0.0458, 0.9247, 0.6967]], "relaxed_in": "r²SCAN+U (U = 2.4 eV on Ni)", "starting_structure": "a calculated one from the Alexandria database"}, "values": {"binding_energy_from_the_fermi_level_eV": 856.58, "counted_from": "the Fermi level"}, "ground_state": {"method": "r²SCAN+U", "program": "dft", "energy_above_hull_meV_per_atom": 93, "magnetic_order": "ferromagnetic"}, "notes_on_the_results": {"notes": ["A magnetic oxide or halide that has no gap here may be a false metal, whose orbitals can rearrange throughout the supercell once the hole lowers the symmetry, and so make the hole too cheap. A cell of 20 atoms gives the same cost within 0.1 eV, which shows no sign of such a rearrangement. It doesn't tell whether the real crystal has a gap.", "The remaining notes are on the crystal's structure and ground state.", "The ground state's Fermi level lies about 0.6 eV below a gap of about 1.5 eV, with 3 holes between them for every 20 atoms.", "The crystal comes out as a metal with its U, which suits insulators: a U favours moments, and an order of charges or orbitals that would open a gap can be missed."]}, "run_times": {"this_property": ["r²SCAN+U single point (20 atoms, 56 k-points, spin-polarised): 14 s on 16 vCPUs (AMD EPYC).", "r²SCAN+U ΔSCF core-level binding energy from a ground state and a core-hole run, 2 runs (spin-polarised): 71 s (20 atoms, 56 k-points) and 3.1 min (40 atoms, 28 k-points) on 16 vCPUs (AMD EPYC).", "r²SCAN single point (20 atoms, 56 k-points, spin-polarised): 30 s on 16 vCPUs (AMD EPYC).", "r²SCAN ΔSCF core-level binding energy from a ground state and a core-hole run, with its final state rejected (40 atoms, 28 k-points, spin-polarised): 3.6 min on 16 vCPUs (AMD EPYC).", "Together these used 2.3 vCPU-hours."]}}